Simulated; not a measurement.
{"material": "amorphous Zr₆₁Hf₃₉ oxide", "nominal_atomic_percent": {"Hf": 13.0, "O": 66.67, "Zr": 20.33}, "how_its_cells_were_made": "The learned potential PET-MAD-S 1.6 cooled 6 melts of about 100 atoms (starting temperature 4300 to 4400 K) at 94 to 96 K/ps, with its pressure corrected to DFT's, to 45% of their starting temperature, and then to 300 K in a few ps. VASP, in r²SCAN+rVV10 without spin, then relaxed each glass's atoms and volume at 0 K. Springs kept the hot anions from pairing. So fast a quench leaves more disorder than a real glass has, and the composition may really crystallise or unmix.", "cell": "Number 1 of 6. One cell's values scatter about the glass's.", "atoms_in_the_cell": {"Hf": 13, "O": 66, "Zr": 20}, "structure": {"method": "A learned potential's quench, last relaxed in r²SCAN+rVV10 by our DFT code.", "cubic_cell_side_angstrom": 10.879, "positions_angstrom": {"Hf": [[8.62, 3.35, 6.93], [1.32, 8.29, 9.38], [1.38, 6.58, 2.4], [2.8, 2.4, 9.75], [3.11, 5.31, 5.37], [4.74, 6.25, 2.36], [5.99, 3.28, 4.42], [1.19, 2.68, 5.99], [9.7, 0.24, 6.7], [1.47, 0.16, 3.96], [0.92, 8.14, 5.95], [5.31, 7.95, 6.63], [8.88, 7.42, 7.36]], "O": [[7.14, 2.02, 3.25], [5.61, 8.0, 2.55], [7.11, 7.35, 6.52], [3.37, 0.69, 8.81], [4.43, 9.77, 7.37], [3.42, 8.56, 10.08], [1.62, 9.25, 7.64], [6.27, 5.13, 3.14], [8.81, 8.78, 0.96], [8.33, 7.33, 9.46], [4.4, 6.12, 7.3], [2.61, 9.46, 5.2], [10.36, 5.51, 10.03], [9.0, 4.19, 3.75], [1.58, 1.54, 2.42], [4.55, 4.02, 5.66], [3.52, 2.58, 0.69], [4.23, 3.38, 8.78], [6.04, 5.49, 9.19], [9.98, 2.24, 1.63], [1.61, 6.3, 6.16], [0.78, 1.02, 7.21], [4.46, 5.98, 0.49], [0.81, 7.81, 3.86], [8.88, 3.44, 10.38], [2.6, 1.22, 5.38], [10.58, 3.83, 6.77], [2.28, 6.48, 9.03], [6.44, 1.91, 0.35], [8.59, 1.74, 5.54], [6.84, 0.05, 8.98], [4.27, 10.79, 0.38], [1.38, 10.15, 10.84], [5.79, 1.59, 5.49], [4.23, 7.16, 4.9], [1.14, 7.5, 0.63], [1.89, 3.8, 4.43], [5.7, 9.44, 5.15], [1.2, 4.52, 1.54], [2.28, 4.08, 6.98], [0.88, 1.85, 10.63], [3.08, 5.44, 3.17], [4.46, 2.78, 3.06], [10.36, 8.74, 9.96], [8.33, 10.53, 3.01], [10.21, 6.35, 2.2], [9.07, 9.52, 7.86], [7.03, 4.11, 5.98], [6.49, 9.35, 0.04], [0.12, 10.06, 5.32], [9.83, 7.74, 5.61], [5.54, 8.11, 8.74], [8.14, 7.79, 3.33], [9.05, 1.64, 8.03], [8.45, 10.06, 5.44], [3.08, 10.4, 2.79], [0.04, 1.7, 4.52], [9.1, 0.35, 10.58], [0.08, 10.21, 2.62], [1.39, 3.87, 9.44], [8.06, 5.88, 0.82], [5.69, 10.62, 2.84], [8.8, 5.36, 7.78], [3.14, 7.82, 2.31], [0.09, 7.25, 7.88], [7.17, 3.35, 8.47]], "Zr": [[4.31, 6.65, 9.47], [5.02, 10.05, 9.37], [5.09, 1.39, 1.61], [2.72, 10.83, 6.99], [7.97, 5.19, 9.67], [7.78, 1.76, 9.74], [10.85, 3.67, 0.1], [7.1, 9.21, 1.96], [10.81, 0.46, 0.87], [9.21, 2.28, 3.48], [6.89, 0.24, 4.63], [9.61, 9.11, 3.95], [8.31, 9.44, 9.82], [4.21, 9.05, 3.87], [0.88, 5.27, 7.99], [9.88, 7.16, 0.32], [8.26, 5.82, 2.82], [2.5, 3.26, 2.54], [5.46, 4.27, 7.56], [2.86, 9.44, 0.98]]}}, "density": {"method": "The volume that VASP's r²SCAN+rVV10 gave after the learned potential's quench.", "known_error": "It was 4% from the measured density (root mean square) in 45 oxide glasses and dense films.", "g_per_cm3": 6.71}, "thermal_conductivity": {"method": "Calculated by the harmonic theory of Allen and Feldman, in r²SCAN+rVV10 without spin, by our plane-wave PAW DFT code. That relaxed the cell's atoms again at its volume, to 0.003 eV/Å, and found its force constants by perturbation theory, at 500 eV and Γ. They were interpolated to 4×4×4 wavevectors, with the long-ranged forces of the Born charges. A mode's diffusivity sums its couplings to the others by the heat flux, and we gave that sum's delta function a Gaussian's standard deviation of 1.1 meV, which is four spacings of the lower half of the modes. The modes have Bose–Einstein statistics, and the structure is frozen at every temperature. Anharmonicity, the long free paths of sound waves, any electrons' heat and a film's interfaces are left out.", "known_error": "It usually reads low, and it failed its check on films. For about 55 bulk oxide glasses at room temperature, it gave a median 0.8 of the measured value, and 0.65 to 1.1 for eight in ten. About a quarter of those were measured as diffusivities, which we multiplied by our own heat capacities. For 19 oxide and nitride films the median was 0.8 too, but that range was 0.5 to 1.6, and it predicted the changes between one laboratory's films no better than assuming none. In–Zn and In–Ga–Zn oxides read 0.45 to 0.75, and no oxide of Hf or Zr could be checked. Other temperatures are nearly unchecked, and the cold values can be much lower still, as Si₃N₄'s was at 100 K.", "at_300_k_w_per_m_k": 0.904, "along_x_y_and_z_at_300_k_w_per_m_k": [0.956, 0.886, 0.87], "by_temperature_w_per_m_k": {"100 K": 0.432, "150 K": 0.611, "200 K": 0.743, "250 K": 0.837, "300 K": 0.904, "400 K": 0.987, "500 K": 1.03, "600 K": 1.06}}, "dielectric_response": {"method": "Perturbation theory in r²SCAN+rVV10 by our DFT code, on a shifted 2×2×2 mesh, with the ions' part from the harmonic modes at Γ. One soft mode can dominate that part in a cell.", "known_error": "These weren't themselves checked against measurements. In 356 oxide cells both constants were a median 2% above those of a method in VASP, whose static constant erred by about 25% against measured oxides. That one was 1.6 to 1.8 times too high for five of nine films with much La or Zr, and only 0.4 to 0.6 of the four highest measured constants, those of Nb₂O₅, SrTa₂O₆, LaLuO₃ and a bismuth borate.", "electronic_dielectric_constant": 4.4, "static_dielectric_constant": 18.8, "mean_born_charges_e": {"Hf": 5.07, "O": -2.54, "Zr": 5.09}}, "run_times": ["r²SCAN+rVV10 relaxation, perturbation theory with a field and Allen–Feldman sums in our DFT code (99 atoms): 635 s on 16 vCPUs (AMD EPYC)."]}